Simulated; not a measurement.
{"formula": "Mn2O3F", "space_group": "Amm2", "property": "phonon spectrum", "method": {"name": "harmonic phonons by finite displacements in r²SCAN+U", "program": "The DFT code for the forces and phonopy 4.13 for the interpolation, with our own scripts for the force constants and sums", "known_error": "In our tests of r²SCAN on magnetic insulators, mostly with a U, the highest optical frequency at Γ, without any longitudinal shift, was typically 1% from the measured one and at worst 35% (17 crystals), and the entropy, which lacks the spins' part, up to 22% too low (4)."}, "notes": ["The force constants are from frozen waves at 9 distinct wavevectors, on a superlattice that is at least 9 Å across.", "The LO–TO splitting is from Born charges and ε∞ found by perturbation theory with PBEsol+U, on the crystal as relaxed in PBEsol+U, with a U of 3.9 eV on Mn, so the longitudinal modes and the highest frequency are less sure than the rest.", "The optical frequencies at Γ are without the shift of the longitudinal modes.", "The sums over the modes are given whether or not the crystal survives to each temperature, and leave out anharmonicity, thermal expansion and the spins' part.", "An instability between the calculated wavevectors could be missed, as could a weak one to a uniform strain.", "The Debye temperature is that of a Debye spectrum with the same mean frequency, and can lie far from the usual one, which rests on the sound waves.", "The dispersion's lines are in the reciprocal axes of the conventional cell, and run from Γ up to the wave that doubles the primitive cell. A point with * is interpolated, which is least sure for the lowest branches, and can make a real mode imaginary. At ζ = 0 the longitudinal modes have their shift for that direction. On a superlattice under 10 Å across, a low mode with * can be off by half or more, as one was in our test of HfVGe. Here the interpolation may well make the lowest modes too soft.", "A negative frequency is an imaginary one.", "Wavevectors q are in the reciprocal axes of the conventional cell.", "The remaining notes are on the crystal's structure and ground state.", "In our tests on oxides, the gap in r²SCAN with a U missed measured ones by 0.5 eV on average, and was about as often too wide as too narrow.", "r²SCAN+U can choose the wrong magnetic order, or give one to a crystal that really has none."], "caution": "Some of these results are doubtful; see the notes after them.", "values": {"has_imaginary_modes": false, "highest_frequency_cm-1": 828, "optical_frequencies_at_gamma_cm-1": [110, 207, 212, 301, 323, 332, 367, 436, 436, 483, 524, 569, 592, 638, 750], "highest_longitudinal_frequency_at_gamma_cm-1": 811, "frequencies_at_zone_boundary_cm-1": {"q = (0, 0, 1)": [82, 104, 145, 184, 187, 188, 285, 312, 321, 334, 443, 453, 484, 533, 560, 606, 638, 793], "q = (0, 1/2, 1/2)": [106, 138, 148, 148, 210, 236, 280, 291, 335, 347, 420, 470, 488, 536, 556, 594, 737, 791], "q = (1/2, 0, 1)": [149, 174, 202, 248, 272, 297, 314, 328, 352, 369, 423, 432, 528, 554, 558, 569, 609, 730], "q = (1/2, 1/2, 1/2)": [153, 186, 246, 247, 252, 267, 293, 325, 336, 365, 414, 468, 521, 564, 583, 600, 642, 666], "q = (1/2, 0, 0)": [155, 210, 225, 263, 273, 278, 305, 326, 358, 360, 417, 429, 532, 546, 555, 569, 617, 734]}, "dispersion_cm-1": {"(ζ, 0, 0)": {"ζ = 0": [0, 0, 0, 110, 208, 212, 301, 323, 367, 374, 436, 436, 483, 558, 592, 638, 670, 750], "ζ = 1/8*": [50, 72, 132, 136, 207, 252, 290, 317, 361, 374, 429, 434, 495, 556, 587, 626, 672, 749], "ζ = 1/4": [103, 145, 187, 198, 251, 266, 301, 331, 344, 378, 406, 424, 518, 539, 585, 596, 665, 746], "ζ = 3/8*": [145, 199, 216, 226, 254, 284, 321, 333, 365, 378, 392, 415, 528, 538, 567, 577, 639, 739], "ζ = 1/2": [155, 210, 225, 263, 273, 278, 305, 326, 358, 360, 417, 429, 532, 546, 555, 569, 617, 734]}, "(0, ζ, 0)": {"ζ = 0": [0, 0, 0, 110, 207, 212, 305, 323, 332, 367, 436, 468, 483, 524, 569, 592, 750, 811], "ζ = 1/4*": [40, 67, 130, 138, 193, 218, 301, 318, 333, 360, 437, 454, 486, 528, 564, 595, 750, 820], "ζ = 1/2*": [76, 127, 160, 166, 215, 237, 282, 297, 334, 346, 419, 456, 488, 535, 556, 601, 726, 828], "ζ = 3/4*": [113, 122, 163, 171, 184, 217, 280, 297, 334, 336, 428, 458, 486, 536, 557, 605, 670, 810], "ζ = 1": [82, 104, 145, 184, 187, 188, 285, 312, 321, 334, 443, 453, 484, 533, 560, 606, 638, 793]}, "(0, 0, ζ)": {"ζ = 0": [0, 0, 0, 110, 207, 235, 301, 332, 337, 367, 436, 456, 483, 524, 569, 593, 638, 761], "ζ = 1/4*": [-23, 38, 59, 122, 204, 224, 300, 333, 333, 360, 440, 460, 483, 525, 567, 592, 638, 765], "ζ = 1/2*": [19, 71, 114, 148, 196, 197, 295, 325, 334, 344, 447, 461, 483, 528, 564, 594, 639, 776], "ζ = 3/4*": [64, 95, 149, 173, 178, 190, 288, 316, 328, 334, 450, 452, 484, 532, 561, 602, 638, 788], "ζ = 1": [82, 104, 145, 184, 187, 188, 285, 312, 321, 334, 443, 453, 484, 533, 560, 606, 638, 793]}}, "density_of_states": {"bin_width_cm-1": 50, "percent_of_modes": [0, 2, 6, 10, 10, 11, 11, 7, 8, 3, 8, 10, 5, 2, 4, 2, 0]}, "mean_frequency_cm-1": 387, "mean_frequency_by_element_cm-1": {"Mn": 308, "O": 463, "F": 317}, "debye_temperature_of_the_mean_frequency_K": 742, "widest_gap_cm-1": 13, "branch_groups": [{"branches": 12, "range_cm-1": [0, 470], "kinetic_energy_percent": {"Mn": 43, "O": 33, "F": 24}}, {"branches": 6, "range_cm-1": [483, 828], "kinetic_energy_percent": {"O": 85, "Mn": 14}}], "zero_point_energy_meV_per_atom": 72.0, "vibrational_free_energy_meV_per_atom": {"50 K": 72, "100 K": 71, "200 K": 65, "298 K": 51, "600 K": -25, "1000 K": -181}, "vibrational_entropy_J_per_K_mol_atoms": {"50 K": 0.5, "100 K": 2.9, "200 K": 9.8, "298 K": 16.3, "600 K": 31.1, "1000 K": 43.2}, "isochoric_heat_capacity_J_per_K_mol_atoms": {"50 K": 1.5, "100 K": 6.1, "200 K": 14.1, "298 K": 18.5, "600 K": 22.9, "1000 K": 24.2}, "isochoric_specific_heat_at_298_K_J_per_g_K": 0.626, "mean_on_site_force_constant_N_per_m": {"Mn": 385, "O": 234, "F": 124}, "rms_displacement_along_one_axis_at_298_K_Å": null, "rms_displacement_along_one_axis_at_0_K_Å": null, "rms_displacement_by_axis_at_298_K_Å": null}, "structure": {"cell": {"a": 2.887, "b": 6.184, "c": 6.99}, "sites": [["Mn", "2a", 0, 0, 0], ["Mn", "2b", 0.5, 0, 0.4695], ["O", "2a", 0, 0, 0.3043], ["O", "4e", 0.5, 0.1989, 0.9854], ["F", "2a", 0, 0, 0.6619]], "relaxed_in": "r²SCAN+U (U = 1.7 eV on Mn)", "starting_structure": "a calculated one from the Materials Project"}, "ground_state": {"method": "r²SCAN+U", "program": "dft", "energy_above_hull_meV_per_atom": 34, "magnetic_order": "antiferromagnetic"}, "notes_on_the_results": {"notes": ["No mode is imaginary at the wavevectors that were calculated. Between them the interpolation dips to 24i cm⁻¹ in a few modes, which is probably its own error. Calculated directly at q = (0, 0, 1/3), where it gave 24i, the lowest mode is 36 cm⁻¹.", "The zone's boundary is listed only where a wave doubles the cell. The softest mode there has 65% of its kinetic energy on Mn, 24% on O and 11% on F, and moves the atoms mostly along b.", "The displacements are unsettled and may be far off, and the sums at 50 to 200 K are less sure than the rest, since they rest on the longest waves, which the interpolation makes too soft.", "The forces are those of its calculated antiferromagnetic order at 0 K."]}, "run_times": {"this_property": ["r²SCAN+U single point, 80 runs (spin-polarised): from 19 s (12 atoms, 480 k-points) to 13 min (48 atoms, 120 k-points) on 16 vCPUs (Intel Xeon), summing to 2.8 h.", "PBEsol+U single point, 6 runs (12 atoms, spin-polarised): from 5 s (40 k-points, light settings) to 22 s (72 k-points) on 4 vCPUs (Intel Xeon), summing to 70 s.", "PBEsol+U search for the lowest filling of the orbitals, 2 runs (12 atoms, spin-polarised, light settings): 24 s (45 k-points) and 39 s (20 k-points) on 4 vCPUs (Intel Xeon).", "PBEsol+U relaxation (12 atoms, 160 k-points, spin-polarised, 6 steps): 23 s on 16 vCPUs (Intel Xeon).", "PBEsol+U single point with band energies (12 atoms, 320 k-points, bands at 198 k-points, spin-polarised): 29 s on 16 vCPUs (Intel Xeon).", "PBEsol+U single point with band energies, 2 runs (12 atoms, 320 k-points, spin-polarised): 16 s (bands at 23 k-points) and 16 s (bands at 14 k-points) on 4 vCPUs (Intel Xeon).", "PBEsol+U DFPT permittivity and Born charges with their ground state (12 atoms, 192 k-points, further k-points of its own for the field's response, spin-polarised): 50 s on 16 vCPUs (Intel Xeon).", "phonopy, phonon spectrum and thermal properties from given force constants (6 atoms): 2 s on 4 vCPUs (Intel Xeon).", "phonopy, phonon density of states from given force constants (6 atoms): 2 s on 4 vCPUs (AMD EPYC).", "phonopy, phonon dispersion from given force constants (6 atoms): 1 s on 4 vCPUs (AMD EPYC).", "Together these used 45 vCPU-hours."]}}